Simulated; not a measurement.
{"formula": "CdZn4O5", "space_group": "I-4m2", "property": "self-trapping of a carrier as a small polaron", "of": {"carrier": "hole"}, "method": {"name": "r²SCAN supercell at one k-point, searched from several distortions in PBEsol, with the carrier's self-interaction avoided by taking its energy from an orbital of the distorted, neutral cell and its forces from a run with a twentieth of it", "program": "VASP 6.6.1, with our DFT code for the permittivities", "known_error": "In 34 cases in oxides and halides, of which only three were free holes, it agreed with measurement on whether a carrier traps itself."}, "notes": ["Only a few of the crystal's bonds and sites were distorted, so a trap elsewhere isn't ruled out.", "The remaining notes are on the crystal's structure and ground state.", "The gap of an oxide of Zn, Cd, In or tetravalent Sn in r²SCAN is often half the real one."], "structure": {"cell": {"a": 3.276, "c": 23.46}, "sites": [["Cd", "2a", 0, 0, 0], ["Zn", "4e", 0, 0, 0.2028], ["Zn", "4e", 0, 0, 0.3914], ["O", "2c", 0, 0.5, 0.25], ["O", "4f", 0, 0.5, 0.0615], ["O", "4f", 0, 0.5, 0.6557]], "relaxed_in": "r²SCAN", "starting_structure": "a calculated one, made by putting other elements into a structure from the Materials Project or the Crystallography Open Database and relaxing it with the learned potential PET-OMat"}, "values": {"trapping_energy_eV": 0.0}, "ground_state": {"method": "r²SCAN", "program": "our DFT code", "energy_above_hull_meV_per_atom": 38, "magnetic_order": "none"}, "notes_on_the_results": {"notes": ["The supercell has 90 atoms, and its images lie 9.8 Å apart. In that cell, at one mean-value k-point, away from Γ, VASP relaxed four starting distortions with PBEsol, in which none bound the hole, and then the likeliest of them with r²SCAN. In r²SCAN, at that k-point, the undistorted cell's highest filled orbital is 67% on O and 31% on Zn, counting only what lies within spheres about the atoms.", "No self-trapped hole was found. From the likeliest starting structure it spread too far to count as localised in both functionals, even when the forces that it exerts on the atoms were artificially increased. So the trapping energy is given as 0. A large polaron, wider than the cell, isn't ruled out.", "A starting distortion around a single atom was calculated for O and Zn, and for no other element. A lower state may have been missed, since the starting structures covered two of the three sites of O. The valence-band top is mixed with Zn's 3d levels, which r²SCAN puts too high. That favours a free hole, so a hole that would trap itself may have been missed."]}, "run_times": {"this_property": ["Our DFT code, r²SCAN single point (10 atoms, 81 k-points): 4 s on 4 vCPUs (Intel Xeon 6975P-C).", "Our DFT code, r²SCAN DFPT Γ-point phonons, permittivity and Born charges with their ground state (10 atoms, 288 k-points, 1,944-point k-mesh for the density and further k-points of its own for the field's response): 9.3 min on 4 vCPUs (Intel Xeon 6975P-C).", "pydefect, finite-size charge corrections: 4 s on 4 vCPUs (AMD EPYC)."]}}